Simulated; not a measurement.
{"property": "binding of a point defect to a dislocation", "host": "GaP", "host_structure": "zinc-blende", "dislocation": "perfect screw dislocation", "burgers_vector": "1/2⟨110⟩, 3.86 Å long", "line": "⟨110⟩", "form": "glide set, reconstructed with a double period, which in r²SCAN lies 0.04 eV/Å above the lowest form found", "defect": "C in place of P", "series": ["Substitutes for P, and its vacancy, at the perfect screw dislocation (glide set) in GaP, by defect", "C in place of P at the dislocations of GaP, by dislocation"], "definition": "The defect's energy in the perfect crystal less that at its best place found at the core, each over the same cell without it, so that a positive value means attraction. The defect is defined by the atoms added and removed, and may take any shape. The main value has the Fermi level at the middle of each method's own gap, and on each side the charge that HSE06 makes stable there, among those found. The cores' own bands keep their filling.", "cell": "A periodic cell of 576 atoms, 15.4 Å long along the line, has two straight dislocations of opposite sign. Each lies 19 Å from the nearest other, and the cell was strained to cancel its mean stress, except along the line. They were begun undissociated, and the cell is too small for widely split partials. One dislocation takes the defect.", "method": "Plane-wave PAW DFT in our DFT code, at 0 K, with no vibrations or spin–orbit coupling. Every run has a cutoff of 330 eV (the middle of its fade, and below the program's default for many elements) and Gaussian smearing of 0.01 eV. r²SCAN relaxed the structures, at its own lattice. The values in HSE06 and a dielectric-dependent r²SCAN hybrid (10.7% exact exchange, which is 1/ε∞ in r²SCAN) are single points on those. Each supercell's energy follows our DFT code's search for lower electronic states, magnetic ones included. The reference is a perfect supercell of 576 atoms with the same length along the line. Forces are under 0.02 eV/Å, at the k-point (¼, ¼, ¼). Charged cells have Kumagai and Oba's correction, with r²SCAN's static permittivity (a mean of 11.4), and the two cells are aligned by the potential at the atoms farthest from the cores. A charge counts only where our own test finds its carriers bound to the defect, and not spread through the cell or along a core. A carrier that only a hybrid's own relaxation would trap is missed.", "search": "At the core the learned potential PET-MAD made 63 relaxations, from unlike sites and from random leaps. At each charge of the main search another learned potential relaxed 41 starts. DFT relaxed 33 structures: the lowest of those and some sites picked for their strain or bonding, and at other charges its own lowest and some with a bond opened. The perfect crystal was searched likewise, with 3 in DFT.", "known_errors": "This kind of calculation missed its small check against measurements. In Si, r²SCAN binds neutral O 44% and neutral B 90% more strongly than measured, and neutral Au 53% more weakly, though measurements average over sites. A weaker check of sites, mostly against images of nitride alloys, passed with 9 of 10: in eight cases in GaN, AlN and diamond (four from one experiment) r²SCAN puts the solute on the observed side of the core, as its size alone would, and in GaN it picks the dislocation that gathers more Al, but not the one that gathers more Mg. Binding energies in other hosts, and the charge levels, are unchecked. In 15 repeats, a cell with 1.8 times the atoms changed r²SCAN's binding by 0.025 eV (3%) on average, and by up to 0.08 eV (20%) for a charged dopant in GaAs. In 5, a longer line changed it by 0.016 eV (1%) on average. In 29 random cases, two searches from different seeds, one twice as wide and neither with exchanges of atoms, gave main values within 0.05 eV in 25. For a vacancy and an interstitial in SiC they differed by 0.6 and 0.7 eV (19 and 66%). In 6 cases the energy at some charge differed by over 0.1 eV, so the other charges and the levels are less sure. On 67 bindings in 14 semiconductors, r²SCAN in VASP differed by 0.024 eV (2%) on average, and at most by 0.18 eV (43%), for Cu in InP. That leaves out five in which VASP ended in another spin state, and those in which it gave no value. In 58 tests of r²SCAN, PBEsol and RPBE on small cells, these settings gave forces within 0.5% of those at 600 eV with the default cores.", "charge": {"at_the_core": -1, "in_the_perfect_crystal": -1}, "binding_energy_eV": {"r²SCAN": 0.24, "HSE06": 0.24, "dielectric-dependent r²SCAN hybrid": 0.26}, "agreement": "All find attraction. They span 0.02 eV, or 8% of their mean size.", "by_charge": {"+3": {"r²SCAN at the core": "1 P + 3 Ga at 1.89–2.16 Å, 0.0 μB, but not stable while the clean core is neutral, so the core itself may hold these carriers", "r²SCAN in the perfect crystal": "not calculated"}, "+2": {"r²SCAN at the core": "1 P + 3 Ga at 1.89–2.16 Å, 1.0 μB, but not stable while the clean core is neutral, so the core itself may hold these carriers", "r²SCAN in the perfect crystal": "not calculated"}, "+1": {"r²SCAN at the core": "4 Ga at 1.94–2.08 Å, 0.0 μB", "r²SCAN in the perfect crystal": "leaves holes in a band"}, "0": {"r²SCAN at the core": "4 Ga at 1.95–2.08 Å, 1.0 μB", "r²SCAN in the perfect crystal": "leaves holes in a band"}, "−1": {"r²SCAN at the core": "4 Ga at 1.99–2.04 Å, 0.0 μB", "r²SCAN in the perfect crystal": "4 Ga at 2.03 Å, 0.0 μB", "binding_eV": {"r²SCAN": 0.24, "HSE06": 0.24}}}, "charge_levels": {"about": "Transitions between the charges that count, in eV above the perfect crystal's valence edge, so with no shallow, hydrogen-like ones. HSE06 has only the charges that r²SCAN makes stable, or nearly so, in or near its gap, at the core or in the crystal. The core's are given only within the window in which the clean core stays neutral, as judged by the clean array's bands and by opening a bond to trap two carriers. Here it's narrowed by a deeper trap, which separate runs found by relaxing a guest's charged form without the guest.", "r²SCAN": {"crystal's_gap": 1.85, "in_the_perfect_crystal": "none found", "window": [0.16, 1.29], "at_the_core": {"+1/−1": 0.37}, "binding_eV_with_the_Fermi_level_at_the_window's_ends": [0.65, 0.24]}, "HSE06": {"crystal's_gap": 2.23, "in_the_perfect_crystal": "none found", "window": [0.4, 1.68], "at_the_core": {"+1/−1": 0.68}, "binding_eV_with_the_Fermi_level_at_the_window's_ends": [0.8, 0.24]}}, "by_place": {"about": "r²SCAN's binding at each unlike place that it relaxed, with the charge −1 there and in the perfect crystal.", "columns": ["x from the core's middle (Å)", "y", "the clean site's volume (% over the crystal's)", "nearest atoms", "binding (eV)"], "rows": [[3.8, -0.3, -4.0, "4 Ga at 1.99–2.04 Å", 0.24], [1.6, -3.5, -3.7, "4 Ga at 1.99–2.04 Å", 0.23], [-3.2, -0.2, -0.3, "4 Ga at 2.01–2.05 Å", -0.01], [-9.6, -9.6, 0.1, "4 Ga at 2.03 Å", -0.01, "between the dislocations"], [0.5, -0.4, 1.3, "1 P + 3 Ga at 1.94–2.12 Å", -0.16], [-3.2, -0.1, 4.7, "4 Ga at 2.02–2.06 Å", -0.29], [-3.2, -0.2, 4.7, "4 Ga at 1.96–2.09 Å", -0.29], [-1.0, 3.0, 4.9, "4 Ga at 2.02–2.06 Å", -0.3]]}, "structures_in_r²SCAN": {"about": "Of the main states. Atoms are given in Å from the guest, with z along the line, and at the core y normal to {111}. The crystal's nearest neighbours are 2.36 Å apart. A Löwdin charge depends on its basis, and suits only a comparison of the two places.", "clean_core": {"period_ang": 7.71, "in_7.71_ang_of_line": {"rings_of_3_4_5_or_7_atoms": {"5": 4, "7": 8}, "atoms_without_their_four_usual_neighbours": {"Ga bonded to 1 Ga and 3 P": 2, "P bonded to 3 Ga and 1 P": 2}}, "shortest_and_longest_bonds_ang": {"Ga–P": [2.3, 2.52], "P–P": [2.3, 2.3], "Ga–Ga": [2.62, 2.62]}, "least_and_greatest_bond_angle_deg": [91, 127]}, "at_the_core": {"ang_from_the_core's_middle": 3.8, "clean_site's_Voronoi_volume_percent_over_the_crystal's": -4.0, "clean_site's_neighbours": {"Ga": 4}, "electron's_potential_energy_at_the_clean_site_over_the_far_atoms'_eV": 0.07, "nearest_atoms": "4 Ga at 1.99–2.04 Å", "ang_off_its_site": 0.04, "host_atoms_that_moved_over_0.3_bonds": 0, "Lowdin_charge_e": -0.77, "moment_added_to_the_cell_muB": 0.0, "charge_correction_eV": 0.06, "atoms": ["C 0.00 0.00 0.00", "Ga 1.85 0.71 0.11", "Ga -1.02 0.73 -1.55", "Ga -0.03 -2.02 -0.25", "Ga -1.08 0.64 1.61", "P -3.30 -0.10 0.85", "P -3.26 -0.07 -1.43", "P -1.37 3.11 -1.20", "P 1.03 -3.07 1.62", "P 3.14 0.04 -1.84", "P 1.96 3.12 0.47", "P 3.14 0.05 1.99", "P -0.24 0.02 -3.80", "P -0.23 0.02 3.80", "P -2.16 -3.19 -0.59", "P 1.02 -3.07 -2.18", "P -1.37 3.02 2.57"]}, "in_the_perfect_crystal": {"nearest_atoms": "4 Ga at 2.03 Å", "ang_off_its_site": 0.0, "host_atoms_that_moved_over_0.3_bonds": 0, "Lowdin_charge_e": -0.76, "moment_added_to_the_cell_muB": 0.0, "charge_correction_eV": 0.06, "atoms": ["C 0.00 0.00 0.00", "Ga 0.00 -2.03 0.00", "Ga 1.91 0.68 0.00", "Ga -0.95 0.68 1.66", "Ga -0.95 0.67 -1.66", "P 1.09 -3.09 1.88", "P 1.09 -3.09 -1.88", "P 3.27 0.01 1.88", "P 3.27 0.01 -1.88", "P -2.17 -3.09 0.00", "P -3.26 0.01 1.90", "P -1.09 3.08 -1.90", "P 2.19 3.08 0.00", "P -1.09 3.08 1.90", "P -3.27 0.01 -1.90", "P -0.01 0.01 3.79", "P -0.01 0.01 -3.79"]}}, "run_times": ["r²SCAN relaxation of the host alone in the dipole's cell, with a search for lower electronic states, in our DFT code (576 atoms): 46 s on one H200.", "a search of a defect's sites and shapes, with the learned potential PET-MAD, 2 runs (576 atoms): 121 to 214 s each on 16 vCPUs (AMD EPYC, Intel Xeon).", "r²SCAN relaxation of the defect in the dipole's cell, with a search for lower electronic states, in our DFT code, 33 runs (576 atoms): 43 to 103 s each on one H100.", "relaxations with a learned potential, and not DFT, 8 runs (576 atoms): 2 to 20 s each on one shared H100.", "r²SCAN relaxation of the host after the guest has left, in the dipole's cell, with a search for lower electronic states, in our DFT code, 5 runs (576 atoms): 49 to 57 s each on one H100.", "HSE06 single point of the defect in the dipole's cell, with a search for lower electronic states, in our DFT code, 3 runs (576 atoms): 86 to 93 s each on one H100.", "HSE06 single point of the host alone in the dipole's cell, with a search for lower electronic states, in our DFT code (576 atoms): 79 s on one H200.", "r²SCAN relaxation of carriers that the clean core traps, in the dipole's cell, with a search for lower electronic states, in our DFT code, 4 runs (576 atoms): 43 to 82 s each on one H200.", "HSE06 single point of carriers that the clean core traps, in the dipole's cell, with a search for lower electronic states, in our DFT code (576 atoms): 101 s on one H100.", "HSE06 single point of carriers that the clean core traps, in the dipole's cell, with a search for lower electronic states, in our DFT code, 2 runs (576 atoms): 78 to 92 s each on one H200.", "dielectric-dependent r²SCAN hybrid single point of the defect in the dipole's cell, with a search for lower electronic states, in our DFT code (576 atoms): 117 s on one H100.", "dielectric-dependent r²SCAN hybrid single point of the host alone in the dipole's cell, with a search for lower electronic states, in our DFT code (576 atoms): 114 s on one H200.", "r²SCAN relaxation of the host alone in the perfect supercell, with a search for lower electronic states, in our DFT code (576 atoms): 35 s on one H200.", "r²SCAN relaxation of the defect in the perfect supercell, with a search for lower electronic states, in our DFT code, 3 runs (576 atoms): 42 to 85 s each on one H100.", "HSE06 single point of the defect in the perfect supercell, with a search for lower electronic states, in our DFT code (576 atoms): 93 s on one H100.", "HSE06 single point of the host alone in the perfect supercell, with a search for lower electronic states, in our DFT code (576 atoms): 79 s on one H200.", "dielectric-dependent r²SCAN hybrid single point of the defect in the perfect supercell, with a search for lower electronic states, in our DFT code (576 atoms): 122 s on one H100.", "dielectric-dependent r²SCAN hybrid single point of the host alone in the perfect supercell, with a search for lower electronic states, in our DFT code (576 atoms): 112 s on one H200."]}